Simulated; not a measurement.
{"formula": "Ba7Nb3O15", "space_group": "P1", "property": "electric field gradients and quadrupole couplings", "method": {"name": "r²SCAN", "program": "dft", "known_error": "In our tests on 74 crystals, none a known magnet or with a U, 83 quadrupole couplings lay typically 10% from the measured ones, but small ones can be far off, and in four salts with nearly degenerate d orbitals Fe's Mössbauer splittings were mostly 1.6 to 3 times too large."}, "notes": ["The gradients are for atoms at rest. Vzz is the tensor's principal value of largest size. A coupling is the size of eQVzz/h, for the isotope's tabulated quadrupole moment Q (Stone, IAEA, INDC(NDS)-0833, 2021). A site's number counts its element's sites in the structure's order.", "The gradients are those of the magnetic state, whose order, uneven filling of the orbitals or slight distortion can give a site a gradient or an asymmetry that the structure's symmetry forbids. Where it makes a site's atoms differ, the largest is given. An NQR line leaves out the hyperfine field of that order, which would split it.", "The remaining notes are on the crystal's structure and ground state.", "Where the moments lie on non-metals, the gap in r²SCAN can be far narrower than a hybrid functional's.", "r²SCAN can choose the wrong magnetic order, or give one to a crystal that really has none."], "caution": "Some of these results are doubtful; see the notes after them.", "structure": {"cell": {"a": 8.987, "b": 10.663, "c": 10.738, "alpha": 79.07, "beta": 63.9, "gamma": 64.6}, "sites": [["Ba", "1a", 0, 0, 0], ["Ba", "1a", -0.0061, 0.9224, 0.6448], ["Ba", "1a", 0.0995, 0.124, 0.2633], ["Ba", "1a", 0.1675, 0.3265, 0.835], ["Ba", "1a", 0.1804, 0.474, 0.1773], ["Ba", "1a", 0.3098, 0.5252, 0.4304], ["Ba", "1a", 0.4077, 0.7284, 0.0633], ["Ba", "1a", 0.4175, 0.9207, 0.6449], ["Ba", "1a", 0.515, 0.1332, 0.2737], ["Ba", "1a", 0.6437, 0.1739, 0.5265], ["Ba", "1a", 0.6579, 0.3199, 0.8681], ["Ba", "1a", 0.7372, 0.5119, 0.4432], ["Ba", "1a", 0.822, 0.6483, 0.7046], ["Ba", "1a", 0.8401, 0.7231, 0.054], ["Nb", "1a", 0.0919, 0.2233, 0.5716], ["Nb", "1a", 0.3157, 0.6141, 0.7525], ["Nb", "1a", 0.4338, 0.8236, 0.3511], ["Nb", "1a", 0.5085, 0.0332, 0.9501], ["Nb", "1a", 0.7314, 0.4246, 0.1328], ["Nb", "1a", 0.9431, 0.8243, 0.3522], ["O", "1a", 0.0545, 0.7586, 0.1591], ["O", "1a", 0.0704, 0.0913, 0.7311], ["O", "1a", 0.1409, 0.5768, 0.7048], ["O", "1a", 0.1515, 0.8246, 0.3567], ["O", "1a", 0.1614, 0.2972, 0.3822], ["O", "1a", 0.1377, 0.7887, 0.8294], ["O", "1a", 0.2693, 0.0048, 0.4432], ["O", "1a", 0.2915, 0.0185, 0.9771], ["O", "1a", 0.293, 0.5013, 0.9078], ["O", "1a", 0.3316, 0.1895, 0.5641], ["O", "1a", 0.3813, 0.2019, 0.0794], ["O", "1a", 0.3588, 0.7329, 0.5355], ["O", "1a", 0.4529, 0.9158, 0.1682], ["O", "1a", 0.4394, 0.4448, 0.6252], ["O", "1a", 0.4964, 0.4508, 0.1368], ["O", "1a", 0.5329, 0.1472, 0.7958], ["O", "1a", 0.5395, 0.6443, 0.2601], ["O", "1a", 0.536, 0.6278, 0.7181], ["O", "1a", 0.6429, 0.8229, 0.3479], ["O", "1a", 0.6884, 0.8589, 0.8747], ["O", "1a", 0.6594, 0.3518, 0.3224], ["O", "1a", 0.6792, 0.0709, 1.0033], ["O", "1a", 0.7525, 0.5566, 0.9732], ["O", "1a", 0.7711, 0.8898, 0.5436], ["O", "1a", 0.8507, 0.0158, 0.2854], ["O", "1a", 0.879, 0.2661, 0.0233], ["O", "1a", 0.9118, 0.4613, 0.1614], ["O", "1a", 0.9026, 0.1962, 0.5471], ["O", "1a", 0.9502, 0.3817, 0.6817], ["O", "1a", 0.9706, 0.6329, 0.4172]], "relaxed_in": "r²SCAN", "starting_structure": "a guess, made by putting other elements into another crystal's structure, and relaxing or resizing it with learned potentials"}, "values": {"sites": {"Ba1": {"Vzz_1e21_V_per_m2": 9.97, "asymmetry": 0.25, "isotope": "137Ba", "quadrupole_coupling_size_MHz": 56.9, "highest_NQR_line_MHz": 28.7}, "Ba2": {"Vzz_1e21_V_per_m2": -10.1, "asymmetry": 0.67, "isotope": "137Ba", "quadrupole_coupling_size_MHz": 57.7, "highest_NQR_line_MHz": 30.9}, "Ba3": {"Vzz_1e21_V_per_m2": 8.58, "asymmetry": 0.66, "isotope": "137Ba", "quadrupole_coupling_size_MHz": 48.9, "highest_NQR_line_MHz": 26.2}, "Ba4": {"Vzz_1e21_V_per_m2": -8.3, "asymmetry": 0.65, "isotope": "137Ba", "quadrupole_coupling_size_MHz": 47.4, "highest_NQR_line_MHz": 25.3}, "Ba5": {"Vzz_1e21_V_per_m2": 5.26, "asymmetry": 0.74, "isotope": "137Ba", "quadrupole_coupling_size_MHz": 30.0, "highest_NQR_line_MHz": 16.3}, "Ba6": {"Vzz_1e21_V_per_m2": 12.3, "asymmetry": 0.44, "isotope": "137Ba", "quadrupole_coupling_size_MHz": 70.3, "highest_NQR_line_MHz": 36.2}, "Ba7": {"Vzz_1e21_V_per_m2": 13.3, "asymmetry": 0.66, "isotope": "137Ba", "quadrupole_coupling_size_MHz": 76.0, "highest_NQR_line_MHz": 40.6}, "Ba8": {"Vzz_1e21_V_per_m2": 14.5, "asymmetry": 0.61, "isotope": "137Ba", "quadrupole_coupling_size_MHz": 82.6, "highest_NQR_line_MHz": 43.8}, "Ba9": {"Vzz_1e21_V_per_m2": 14.9, "asymmetry": 0.37, "isotope": "137Ba", "quadrupole_coupling_size_MHz": 85.1, "highest_NQR_line_MHz": 43.5}, "Ba10": {"Vzz_1e21_V_per_m2": 4.54, "asymmetry": 0.8, "isotope": "137Ba", "quadrupole_coupling_size_MHz": 25.9, "highest_NQR_line_MHz": 14.3}, "Ba11": {"Vzz_1e21_V_per_m2": -7.37, "asymmetry": 0.17, "isotope": "137Ba", "quadrupole_coupling_size_MHz": 42.1, "highest_NQR_line_MHz": 21.1}, "Ba12": {"Vzz_1e21_V_per_m2": 10.4, "asymmetry": 0.56, "isotope": "137Ba", "quadrupole_coupling_size_MHz": 59.5, "highest_NQR_line_MHz": 31.3}, "Ba13": {"Vzz_1e21_V_per_m2": 10.4, "asymmetry": 0.23, "isotope": "137Ba", "quadrupole_coupling_size_MHz": 59.4, "highest_NQR_line_MHz": 30.0}, "Ba14": {"Vzz_1e21_V_per_m2": -12.1, "asymmetry": 0.93, "isotope": "137Ba", "quadrupole_coupling_size_MHz": 68.9, "highest_NQR_line_MHz": 39.1}, "Nb1": {"Vzz_1e21_V_per_m2": 14.2, "asymmetry": 0.21, "Vzz_axis": "towards a neighbouring O", "isotope": "93Nb", "quadrupole_coupling_size_MHz": 109, "highest_NQR_line_MHz": 18.2}, "Nb2": {"Vzz_1e21_V_per_m2": 10.8, "asymmetry": 0.32, "Vzz_axis": "at 18° to its shortest bond (to O)", "isotope": "93Nb", "quadrupole_coupling_size_MHz": 83.8, "highest_NQR_line_MHz": 13.9}, "Nb3": {"Vzz_1e21_V_per_m2": 16.5, "asymmetry": 0.29, "Vzz_axis": "along a (towards a neighbouring O)", "isotope": "93Nb", "quadrupole_coupling_size_MHz": 128, "highest_NQR_line_MHz": 21.2}, "Nb4": {"Vzz_1e21_V_per_m2": 10.9, "asymmetry": 0.28, "Vzz_axis": "at 18° to its shortest bond (to O)", "isotope": "93Nb", "quadrupole_coupling_size_MHz": 84.0, "highest_NQR_line_MHz": 13.9}, "Nb5": {"Vzz_1e21_V_per_m2": 14.2, "asymmetry": 0.21, "Vzz_axis": "towards a neighbouring O", "isotope": "93Nb", "quadrupole_coupling_size_MHz": 110, "highest_NQR_line_MHz": 18.2}, "Nb6": {"Vzz_1e21_V_per_m2": 22.1, "asymmetry": 0.06, "Vzz_axis": "along a (towards a neighbouring O)", "isotope": "93Nb", "quadrupole_coupling_size_MHz": 171, "highest_NQR_line_MHz": 28.4}, "O1": {"Vzz_1e21_V_per_m2": 2.2, "asymmetry": 0.11, "isotope": "17O", "quadrupole_coupling_size_MHz": 1.36, "highest_NQR_line_MHz": 0.408}, "O2": {"Vzz_1e21_V_per_m2": -1.72, "asymmetry": 0.8, "isotope": "17O", "quadrupole_coupling_size_MHz": 1.06, "highest_NQR_line_MHz": 0.291}, "O3": {"Vzz_1e21_V_per_m2": 11.3, "asymmetry": 0.16, "isotope": "17O", "quadrupole_coupling_size_MHz": 7.02, "highest_NQR_line_MHz": 2.1}, "O4": {"Vzz_1e21_V_per_m2": 1.55, "asymmetry": 0.18, "isotope": "17O", "quadrupole_coupling_size_MHz": 0.958, "highest_NQR_line_MHz": 0.285}, "O5": {"Vzz_1e21_V_per_m2": -1.75, "asymmetry": 0.33, "isotope": "17O", "quadrupole_coupling_size_MHz": 1.08, "highest_NQR_line_MHz": 0.318}, "O6": {"Vzz_1e21_V_per_m2": -2.13, "asymmetry": 0.83, "isotope": "17O", "quadrupole_coupling_size_MHz": 1.32, "highest_NQR_line_MHz": 0.358}, "O7": {"Vzz_1e21_V_per_m2": 1.76, "asymmetry": 0.12, "isotope": "17O", "quadrupole_coupling_size_MHz": 1.09, "highest_NQR_line_MHz": 0.326}, "O8": {"Vzz_1e21_V_per_m2": 2.22, "asymmetry": 0.79, "isotope": "17O", "quadrupole_coupling_size_MHz": 1.38, "highest_NQR_line_MHz": 0.377}, "O9": {"Vzz_1e21_V_per_m2": 1.55, "asymmetry": 0.9, "isotope": "17O", "quadrupole_coupling_size_MHz": 0.96, "highest_NQR_line_MHz": 0.258}, "O10": {"Vzz_1e21_V_per_m2": 2.03, "asymmetry": 0.51, "isotope": "17O", "quadrupole_coupling_size_MHz": 1.25, "highest_NQR_line_MHz": 0.36}, "O11": {"Vzz_1e21_V_per_m2": 13.5, "asymmetry": 0.22, "isotope": "17O", "quadrupole_coupling_size_MHz": 8.34, "highest_NQR_line_MHz": 2.48}, "O12": {"Vzz_1e21_V_per_m2": 1.78, "asymmetry": 0.25, "isotope": "17O", "quadrupole_coupling_size_MHz": 1.1, "highest_NQR_line_MHz": 0.326}, "O13": {"Vzz_1e21_V_per_m2": 2.06, "asymmetry": 0.27, "isotope": "17O", "quadrupole_coupling_size_MHz": 1.27, "highest_NQR_line_MHz": 0.377}, "O14": {"Vzz_1e21_V_per_m2": 13.5, "asymmetry": 0.22, "isotope": "17O", "quadrupole_coupling_size_MHz": 8.35, "highest_NQR_line_MHz": 2.48}, "O15": {"Vzz_1e21_V_per_m2": 1.88, "asymmetry": 0.61, "isotope": "17O", "quadrupole_coupling_size_MHz": 1.16, "highest_NQR_line_MHz": 0.329}, "O16": {"Vzz_1e21_V_per_m2": 1.49, "asymmetry": 0.94, "isotope": "17O", "quadrupole_coupling_size_MHz": 0.925, "highest_NQR_line_MHz": 0.247}, "O17": {"Vzz_1e21_V_per_m2": 1.77, "asymmetry": 0.35, "isotope": "17O", "quadrupole_coupling_size_MHz": 1.1, "highest_NQR_line_MHz": 0.322}, "O18": {"Vzz_1e21_V_per_m2": 1.99, "asymmetry": 0.95, "isotope": "17O", "quadrupole_coupling_size_MHz": 1.23, "highest_NQR_line_MHz": 0.328}, "O19": {"Vzz_1e21_V_per_m2": 0.23, "asymmetry": 0.53, "isotope": "17O", "quadrupole_coupling_size_MHz": 0.145, "highest_NQR_line_MHz": 0.042}, "O20": {"Vzz_1e21_V_per_m2": -2.09, "asymmetry": 0.72, "isotope": "17O", "quadrupole_coupling_size_MHz": 1.3, "highest_NQR_line_MHz": 0.359}, "O21": {"Vzz_1e21_V_per_m2": -1.74, "asymmetry": 0.33, "isotope": "17O", "quadrupole_coupling_size_MHz": 1.08, "highest_NQR_line_MHz": 0.316}, "O22": {"Vzz_1e21_V_per_m2": 11.3, "asymmetry": 0.17, "isotope": "17O", "quadrupole_coupling_size_MHz": 6.96, "highest_NQR_line_MHz": 2.08}, "O23": {"Vzz_1e21_V_per_m2": -1.69, "asymmetry": 0.83, "isotope": "17O", "quadrupole_coupling_size_MHz": 1.05, "highest_NQR_line_MHz": 0.285}, "O24": {"Vzz_1e21_V_per_m2": 2.06, "asymmetry": 0.19, "isotope": "17O", "quadrupole_coupling_size_MHz": 1.28, "highest_NQR_line_MHz": 0.38}, "O25": {"Vzz_1e21_V_per_m2": 2.34, "asymmetry": 0.19, "isotope": "17O", "quadrupole_coupling_size_MHz": 1.45, "highest_NQR_line_MHz": 0.432}, "O26": {"Vzz_1e21_V_per_m2": 1.37, "asymmetry": 0.63, "isotope": "17O", "quadrupole_coupling_size_MHz": 0.846, "highest_NQR_line_MHz": 0.238}, "O27": {"Vzz_1e21_V_per_m2": 1.8, "asymmetry": 0.64, "isotope": "17O", "quadrupole_coupling_size_MHz": 1.11, "highest_NQR_line_MHz": 0.313}, "O28": {"Vzz_1e21_V_per_m2": 1.89, "asymmetry": 0.8, "isotope": "17O", "quadrupole_coupling_size_MHz": 1.17, "highest_NQR_line_MHz": 0.319}, "O29": {"Vzz_1e21_V_per_m2": 1.36, "asymmetry": 0.68, "isotope": "17O", "quadrupole_coupling_size_MHz": 0.841, "highest_NQR_line_MHz": 0.235}, "O30": {"Vzz_1e21_V_per_m2": 2.16, "asymmetry": 0.06, "isotope": "17O", "quadrupole_coupling_size_MHz": 1.34, "highest_NQR_line_MHz": 0.401}}}, "ground_state": {"method": "r²SCAN", "program": "dft", "energy_above_hull_meV_per_atom": 24, "magnetic_order": "ferromagnetic", "kind_of_order_is_decided_in_this_method": false}, "notes_on_the_results": {"notes": ["By Löwdin's projections, Nb3's d orbitals hold 3.14 electrons, and dxy + dx²−y² − (dxz + dyz)/2 − dz² is 0.00, with z along the axis of Vzz; Nb5's d orbitals hold 3.11 electrons, and dxy + dx²−y² − (dxz + dyz)/2 − dz² is −0.01, with z along the axis of Vzz; Nb6's d orbitals hold 3.12 electrons, and dxy + dx²−y² − (dxz + dyz)/2 − dz² is +0.06, with z along the axis of Vzz. These counts move charge from anions to cations, so they compare only between sites with like neighbours, and to about 0.03 electron. A positive imbalance makes Vzz more positive, but uneven p orbitals, which aren't counted, often outweigh it.", "Where the asymmetry is near 1, Vzz's sign and axis say little.", "The remaining notes are on the crystal's structure and ground state.", "The magnetic order is undecided, since the lowest states are too close to rank with confidence."]}, "run_times": {"this_property": ["r²SCAN single point with electric field gradients (50 atoms, 72 k-points, spin-polarised): 4.8 min on 16 vCPUs (AMD EPYC).", "r²SCAN single point (50 atoms, 72 k-points, spin-polarised): 6.3 min on 16 vCPUs (AMD EPYC).", "Together these used 3.0 vCPU-hours."]}}